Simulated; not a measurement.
{"formula": "CsK3Na8", "space_group": "P3m1", "property": "relaxed structure and formation energy", "method": {"name": "r²SCAN", "program": "dft", "known_error": "On alloys and other crystals with few anions or none in our tests, it missed measured formation enthalpies by 0.05 eV per atom and volumes by 1.5% on average. Its competing phases and elements may have used any of our builds. Put on one zero, their energies agreed within 0.13 meV per atom in nine of ten, but about one magnetic run in fifty ended in another state."}, "notes": ["A learned potential took the relaxation's first steps, and DFT finished it. No distortion of lower symmetry was looked for, except any that an order of spins or orbitals brings, so the crystal may be unstable against one.", "The hull is built from a list of measured and predicted phases of these elements, in the same method. Most of those were relaxed by a learned potential and then loosely by DFT, which in a few left the potential's cell as it was.", "The states at the Fermi level are averaged over about 0.1 eV.", "A label such as K1 counts that element's sites, in the structure's order.", "The formation energy is relative to bcc Cs, bcc K and bcc Na.", "Our list of phases has no other structure of this formula, so none was compared."], "structure": {"cell": {"a": 7.554, "c": 12.538}, "sites": [["Cs", "1a", 0, 0, 0], ["K", "1a", 0, 0, 0.3814], ["K", "1b", "1/3", "2/3", 0.4985], ["K", "1b", "1/3", "2/3", 0.8675], ["Na", "1c", "2/3", "1/3", 0.4342], ["Na", "1c", "2/3", "1/3", 0.9351], ["Na", "3d", 0.4995, 0.5005, 0.1926], ["Na", "3d", 0.8319, 0.1681, 0.682]], "relaxed_in": "r²SCAN", "before_relaxation": {"source": "a calculated one from the Alexandria database", "space_group": "P3m1", "cell": {"a": 7.463, "c": 12.376}, "sites": [["Cs", "1a", 0, 0, 0], ["K", "1a", 0, 0, 0.3803], ["K", "1b", "1/3", "2/3", 0.4991], ["K", "1b", "1/3", "2/3", 0.8678], ["Na", "1c", "2/3", "1/3", 0.435], ["Na", "1c", "2/3", "1/3", 0.9353], ["Na", "3d", 0.4993, 0.5007, 0.192], ["Na", "3d", 0.8325, 0.1675, 0.6826]]}}, "values": {"formation_energy_eV_per_atom": 0.001, "energy_above_hull_meV_per_atom": 4, "cohesive_energy_eV_per_atom": 0.99, "band_gap_eV": 0.0, "states_at_fermi_level_per_eV_per_atom": 0.56, "unenhanced_sommerfeld_coefficient_mJ_per_K2_per_mol_of_atoms": 1.33, "density_g_per_cm3": 1.16, "volume_Å3_per_atom": 51.63, "magnetic_order": "none", "dimensions_of_bonding": 3, "is_polar": true, "nearest_neighbours_Å": {"Na–Na": 3.74, "K–Na": 4.36, "Cs–Na": 4.44}, "neighbours": {"Cs": "12 Na (3 at 4.44, 6 at 4.48 and 3 at 4.55 Å) and 4 K (3 at 4.67 and 1 at 4.78 Å)", "K1": "12 Na (3 at 4.36, 3 at 4.41 and 6 at 4.46 Å), 3 K at 4.60 Å and 1 Cs at 4.78 Å", "K2": "12 Na (3 at 4.41, 6 at 4.42 and 3 at 4.43 Å) and 4 K (3 at 4.60 and 1 at 4.63 Å)", "K3": "12 Na (9 at 4.44 and 3 at 4.62 Å), 1 K at 4.63 Å and 3 Cs at 4.67 Å", "Na1": "6 Na (3 at 3.74 and 3 at 3.78 Å) and 6 K (3 at 4.41 and 3 at 4.43 Å) [icosahedron]", "Na2": "6 Na (3 at 3.84 and 3 at 3.90 Å), 3 Cs at 4.44 Å and 3 K at 4.44 Å [icosahedron]", "Na3": "6 Na at 3.74 to 3.90 Å, 3 K (1 at 4.41 and 2 at 4.46 Å) and 2 Cs at 4.48 Å", "Na4": "6 Na at 3.74 to 3.84 Å, 5 K (1 at 4.36, 2 at 4.42 and 2 at 4.44 Å) and 1 Cs at 4.55 Å [icosahedron]"}, "lowest_mixture_of_other_formulas": [{"formula": "KNa2", "space_group": "P6_3/mmc", "share_of_atoms": 0.75, "formation_energy_eV_per_atom": -0.003, "structure_is_from": "the Materials Project"}, {"formula": "Na", "share_of_atoms": 0.167}, {"formula": "Cs", "share_of_atoms": 0.083}], "energy_above_that_mixture_meV_per_atom": 4}, "notes_on_the_results": {"notes": ["The relaxed crystal is itself among the listed phases, one from Alexandria.", "No moments survive from a start with parallel spins. The first, coarse run had moments, which died in the relaxation."]}, "run_times": {"relaxation_and_ground_state": ["The learned potential PET-MAD, first guess at the structure, which DFT may not use (12 atoms): 12 s on 4 vCPUs (Intel Xeon).", "r²SCAN single point, 3 runs (12 atoms): from 18 s (75 k-points, light settings) to 88 s (18 k-points, spin-polarised) on 4 vCPUs (Intel Xeon), summing to 3.0 min.", "r²SCAN relaxation, 3 runs (12 atoms): from 21 s (196 k-points, 2 steps) to 1.9 min (75 k-points, spin-polarised, 5 steps) on 16 vCPUs, summing to 2.7 min.", "r²SCAN single point with band energies (12 atoms, 108 k-points, bands at 68 k-points): 12 s on 16 vCPUs (AMD EPYC).", "Together these used 59 vCPU-minutes."]}}